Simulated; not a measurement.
{"formula": "Ca3SnBr8", "space_group": "R-3m", "property": "electric field gradients and quadrupole couplings", "method": {"name": "r²SCAN+rVV10", "program": "dft", "known_error": "In our tests on 74 crystals, 83 quadrupole couplings of various elements lay typically 10% from the measured ones, and within 25% four times in five, though small ones can be far off."}, "notes": ["The gradients are for atoms at rest. Vzz is the tensor's principal value of largest size. A coupling is the size of eQVzz/h, for the isotope's tabulated quadrupole moment Q (Stone, IAEA, INDC(NDS)-0833, 2021). A site's number counts its element's sites in the structure's order.", "Spin–orbit coupling is left out, which can move the gradients at and beside Sn. In our tests it moved some heavy elements' by next to nothing, and Bi's in Bi₂Se₃ by over half.", "The remaining notes are on the crystal's structure and ground state.", "The gap of a halide in r²SCAN+rVV10 is typically 25 to 35% too narrow, by our tests."], "structure": {"cell": {"a": 4.239, "c": 75.363}, "sites": [["Ca", "3a", 0, 0, 0], ["Ca", "6c", 0, 0, 0.0827], ["Sn", "3b", 0, 0, 0.5], ["Br", "6c", 0, 0, 0.1893], ["Br", "6c", 0, 0, 0.2713], ["Br", "6c", 0, 0, 0.3539], ["Br", "6c", 0, 0, 0.4366]], "relaxed_in": "r²SCAN+rVV10", "starting_structure": "a calculated one, made by putting other elements into a structure from the Materials Project or the Crystallography Open Database and relaxing it with the learned potential PET-OMat"}, "values": {"sites": {"Ca1": {"Vzz_1e21_V_per_m2": 0.82, "asymmetry": 0.0, "isotope": "43Ca", "quadrupole_coupling_size_MHz": 0.812, "highest_NQR_line_MHz": 0.174}, "Ca2": {"Vzz_1e21_V_per_m2": 0.82, "asymmetry": 0.0, "isotope": "43Ca", "quadrupole_coupling_size_MHz": 0.813, "highest_NQR_line_MHz": 0.174}, "Sn": {"Vzz_1e21_V_per_m2": 1.37, "asymmetry": 0.0}, "Br1": {"Vzz_1e21_V_per_m2": 0.67, "asymmetry": 0.0, "Vzz_axis": "along c", "isotope": "79Br", "quadrupole_coupling_size_MHz": 5.03, "highest_NQR_line_MHz": 2.52}, "Br2": {"Vzz_1e21_V_per_m2": -2.78, "asymmetry": 0.0, "Vzz_axis": "along c", "isotope": "79Br", "quadrupole_coupling_size_MHz": 20.8, "highest_NQR_line_MHz": 10.4}, "Br3": {"Vzz_1e21_V_per_m2": -2.78, "asymmetry": 0.0, "Vzz_axis": "along c", "isotope": "79Br", "quadrupole_coupling_size_MHz": 20.7, "highest_NQR_line_MHz": 10.4}, "Br4": {"Vzz_1e21_V_per_m2": -2.65, "asymmetry": 0.0, "Vzz_axis": "along c", "isotope": "79Br", "quadrupole_coupling_size_MHz": 19.8, "highest_NQR_line_MHz": 9.9}}}, "ground_state": {"method": "r²SCAN+rVV10", "program": "dft", "energy_above_hull_meV_per_atom": 14, "magnetic_order": "none"}, "notes_on_the_results": {"notes": ["By Löwdin's projections, Br2's p orbital along the axis of Vzz holds 1.84 electrons, and the two across it 1.82 each on average; Br3's p orbital along the axis of Vzz holds 1.84 electrons, and the two across it 1.82 each on average; Br4's p orbital along the axis of Vzz holds 1.84 electrons, and the two across it 1.82 each on average. These counts move charge from anions to cations, so they compare only between sites with like neighbours, and to about 0.03 electron. In our tests an imbalance of under 0.2 electron followed the gradient poorly."]}, "run_times": {"this_property": ["r²SCAN+rVV10 single point with electric field gradients (12 atoms, 121 k-points): 41 s on 4 vCPUs (Intel Xeon).", "r²SCAN+rVV10 single point (12 atoms, 121 k-points): 42 s on 4 vCPUs (Intel Xeon).", "Together these used 5.5 vCPU-minutes."]}}